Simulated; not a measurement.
{"formula": "MgHfF6", "space_group": "Fm-3m", "property": "refractive index and optical absorption", "method": {"name": "r²SCAN by independent particles, moved to HSE06's gap, without excitons, local fields, phonons or spin–orbit coupling", "program": "dft", "known_error": "In our tests on 54 crystals with direct gaps over 1.2 eV, it missed the refractive index measured below the gap by 3% on average, while Abbe numbers were about a quarter too high, and absorption near the edge was often only half the measured."}, "notes": ["The onsets rest on HSE06's gap, which is too narrow in such halides, and leave out excitons, which lower a real edge and so take back part of that error. In our tests on five, that gap lay from 1.5 eV under the measured edge of absorption to 0.3 above it.", "The remaining notes are on the crystal's structure and ground state.", "The gap of a halide in r²SCAN is typically 25 to 35% too narrow, by our tests."], "values": {"refractive_index_at_long_wavelengths": 1.4, "electronic_permittivity": 1.95, "refractive_index_at_589_nm": 1.4, "abbe_number": 92, "onset_of_direct_absorption_at_1_per_μm_eV": 9.9, "onset_above_band_gap_eV": 0.16, "onset_of_direct_absorption_at_10_per_μm_eV": 10.1, "direct_absorption_at_589_nm_per_μm": 0, "efficiency_of_an_ideal_solar_cell_0.5_μm_thick_by_direct_absorption_percent": 0.0}, "structure": {"cell": {"a": 7.953}, "sites": [["Mg", "4a", 0, 0, 0], ["Hf", "4b", 0.5, 0.5, 0.5], ["F", "24e", 0.2486, 0, 0]], "relaxed_in": "r²SCAN", "starting_structure": "a calculated one, made by putting other elements into a structure from the Materials Project or the Crystallography Open Database and relaxing it with the learned potential PET-OMat"}, "ground_state": {"method": "r²SCAN", "program": "dft", "energy_above_hull_meV_per_atom": 0, "magnetic_order": "none"}, "notes_on_the_results": {"notes": ["Every transition is moved up by 1.37 eV, which makes the least direct gap 9.73 eV, as in HSE06. That is also its band gap.", "The transition across r²SCAN's least direct gap, at Γ, is forbidden or nearly so: its Kane energy 2|p|²/m is under 0.01 eV. The first transition at that point whose mean Kane energy is 1 eV or more lies 0.51 eV higher.", "Up to 17 eV, the mean ε₂, smoothed, has peaks of 5.4 at 10.5 eV, 2.2 at 15.4 eV and 2.2 at 16.1 eV."]}, "run_times": {"this_property": ["HSE06 single point (8 atoms, 4×4×4 k-mesh): 7 s on 16 vCPUs (AMD EPYC).", "r²SCAN single point with independent-particle optics, 2 runs (8 atoms, 5×5×5 k-mesh): 4 s (1 k-point for the optics, 27 empty bands) and 14 s (38 empty bands) on 4 vCPUs (AMD EPYC).", "Together these used 3.1 vCPU-minutes."]}}